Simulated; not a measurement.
{"formula": "Y3Rh2Si3", "space_group": "Cmcm", "property": "surface energy and work function", "of": {"face": "(0 0 1)", "terminations": ["YSi, with Y at 1.88 Å beneath it as cut", "Y, with Rh at 0.47 Å beneath it as cut"]}, "method": {"name": "r²SCAN on a slab", "program": "dft", "known_error": "In our r²SCAN tests, work functions were 0.2 eV too low on average and up to 0.7 (37 faces of 16 crystals), and five elements' mean surface energies within 21% of measurement; compounds' are untested."}, "notes": ["The surface stress is rough: in our test on one face of a metal, it went from 0.8 to 1.9 N/m with the mesh and the thickness.", "The cut breaks 13.5 Y–Si (2.91 to 2.95 Å), 13.5 Y–Y (3.49 to 3.69 Å), 9.0 Y–Rh (3.23 Å) and 4.5 Rh–Si (2.68 Å) bonds per nm², for the two new faces together.", "The slab's two sides differ, so its energy and stress are their means, and any pair of numbers is in the order of the terminations.", "The slab is bare and stoichiometric. A learned potential (PET-OMat) chose its cut and starting positions, from which r²SCAN relaxed it, with its middle held. A reconstruction may have been missed, and no other thickness was tried."], "values": {"mean_surface_energy_J_per_m2": 1.31, "work_function_eV": [3.07, 2.81], "mean_tensile_surface_stress_averaged_over_directions_N_per_m": 1.3, "outer_atoms_move_out_from_slab_middle_A": [{"Y": 0.03, "Si": -0.12}, {"Y": -0.01}]}, "structure": {"cell": {"a": 4.177, "b": 10.655, "c": 13.749}, "sites": [["Y", "4c", 0, 0.1445, 0.25], ["Y", "8f", 0, 0.4203, 0.1136], ["Rh", "8f", 0, 0.2854, 0.5794], ["Si", "4c", 0, 0.8361, 0.25], ["Si", "8f", 0, 0.1117, 0.0396]], "relaxed_in": "r²SCAN", "starting_structure": "a calculated one from the Materials Project", "slab": {"atoms": 16, "thickness_A": 13.7, "surface_cell": {"a": 4.18, "b": 5.72, "gamma": 68.6}}}, "ground_state": {"method": "r²SCAN", "program": "dft", "energy_above_hull_meV_per_atom": 5, "magnetic_order": "none"}, "run_times": {"this_property": ["The learned potential PET-OMat, first guess at the structure, which DFT may not use (16 atoms): 9 s on 4 vCPUs (AMD EPYC).", "The learned potential PET-OMat, screening and relaxations of candidate slabs, 3 runs (at most 112 atoms): from 53 s (1 face) to 5.2 min (14 faces) on 16 vCPUs (AMD EPYC), summing to 7.3 min.", "r²SCAN relaxation in a fixed cell, 3 runs (cell with vacuum): from 24 s (16 atoms, 81 k-points, 5 steps) to 3.1 min (80 atoms, 12 k-points, 8 steps) on 16 vCPUs (AMD EPYC), summing to 4.1 min.", "r²SCAN single point, 6 runs: from 24 s (16 atoms, 676 k-points) to 1.8 min (16 atoms, 768 k-points) on 16 vCPUs (AMD EPYC), summing to 5.3 min.", "Together these used 4.5 vCPU-hours.", "These runs were for 3 cuts of its faces together."]}}